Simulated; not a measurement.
{"material": "ZnO with Cd on 25% of the cation sites, as a (0001) film at -2% biaxial strain", "wanted": "its permittivity, stiffness and piezoelectric constants", "series": ["ZnO with 12 X on cation sites, in a cell of 48 formula units, as a film at -2% strain: the element X changes", "ZnO with n Cd on cation sites, in a cell of 48 formula units, as a film at -2% strain: the number n changes", "ZnO with 12 Cd on cation sites, in a cell of 48 formula units, as a film: the strain changes"], "method": "Plane-wave PAW DFT in our DFT code, at 0 K, in a neutral periodic cell of 48 formula units, Zn36Cd12O48, with a smooth cutoff centred at 570 eV (510 in HSE06). Structures were searched with the learned potential PET-MAD, and relaxed on the forces of r²SCAN+rVV10. The cations are in one fixed quasi-random arrangement. The film is a bulk cell with no surfaces, whose plane is held at this strain from the same composition's stress-free wurtzite phase (positive is tensile). Its height is free. Values in r²SCAN, PBEsol and LDA are each relaxed again in that functional, on its own lattice. Gaps are between the last filled and the first empty level on four k-points that include Γ, after a search for lower electronic states, and HSE06's are on the r²SCAN+rVV10 structures. Optical permittivities and Born charges are by perturbation theory, on k-points that our DFT code refines. The ions' harmonic response, the stiffness and the Berry phases are by finite differences on a shifted 2×2×2 k-mesh.", "definitions": "Permittivities are relative and at fixed strain, stiffnesses are at fixed field, and piezoelectric constants are the proper ones. All are those of one domain, with no part from moving walls, hopping defects or a change of phase. Axis 3 is c, from a cation to the anion that it bonds along c, and the tensors are averaged about it. d33f = e33/C33 and e31f = e31 − e33·C13/C33 are a clamped film's, kt² = e33²/(e33² + ε₀·ε33·C33), and the sound speed is the longitudinal one at open circuit. Stiffnesses are the slopes of the stress in the strained state, and C13 is that of σ3. The effective polar frequency is that at which one vibration with all the Born charges' strength would give the ions' part of the permittivity. The shifts are means along axis 3, for a field or a strain along it, and linearity is tested only there. Coordinations are Hoppe's effective ones.", "known_errors": ["Mean errors of r²SCAN+rVV10 against measurements at room temperature, with marks that were set beforehand: undoped wurtzites' stiffness, 5% on 15 values (mark 10%); undoped wurtzites' piezoelectric constants, 17% on 6 values (mark 20%); undoped wurtzites' static permittivity, 8% on 5 values (mark 15%); d33 in wurtzite alloys other than AlScN, 57% on 4 values (mark 30%), which misses; their gain in d33, 37% on 6 changes with doping (mark 50%); wurtzites' optical permittivity, 12% on 11 values (mark 10%) and 37% on 5 changes with doping (mark 50%), which misses.", "For ZnO and its alloys alone, the sizes were off by these amounts: static permittivity +12 to +18% (2 values); constants e +9 to +43% (3 values); constants d +71 to +122% (2 values); stiffness −19 to +14% (5 values); optical permittivity +13 to +20% (7 values).", "Most alloys' measured values are films' or resonators', and laboratories differ by up to about half, so that error may not all be the method's. Strained films, GaN's piezoelectric constants and hosts other than AlN, GaN and ZnO weren't checked against measurements.", "Against denser k-meshes, in three alloys, the semilocal permittivities, stiffnesses and e33 moved by 0.2% at most, and the shears' e by under 2%.", "In 8 polar cells VASP, along our DFT code's patterns of shifts, differed on average by 12.6% in the ions' part of ε33, 1.2% in e33 and 0.3% in C33.", "In 12 nitride alloys, the standard deviation between two or three quasi-random arrangements was 0 to 8% in e33, 1 to 12% in d33f and 0 to 5% in ε33."], "doubts": ["Some of these results are doubtful; see the notes after them."], "phases": {"wurtzite": {"static_permittivity_33": {"r²SCAN+rVV10": 10.18, "r²SCAN": 10.26, "LDA": 11.53}, "static_permittivity_11": {"r²SCAN+rVV10": 9.53, "r²SCAN": 9.52, "LDA": 11.25}, "optical_permittivity_33": {"r²SCAN+rVV10": 5.2, "r²SCAN": 5.1, "LDA": 6.51}, "optical_permittivity_11": {"r²SCAN+rVV10": 5.06, "r²SCAN": 4.95, "LDA": 6.67}, "e33_C_per_m2": {"r²SCAN+rVV10": 1.19, "r²SCAN": 1.13, "LDA": 1.2}, "e31_C_per_m2": {"r²SCAN+rVV10": -0.81, "r²SCAN": -0.79, "LDA": -0.85}, "e15_C_per_m2": {"r²SCAN+rVV10": -0.64, "r²SCAN": -0.61, "LDA": -0.65}, "d33f_pm_per_V": {"r²SCAN+rVV10": 5.31, "r²SCAN": 5.07, "LDA": 4.98}, "e31f_C_per_m2": {"r²SCAN+rVV10": -1.45, "r²SCAN": -1.38, "LDA": -1.49}, "thickness_coupling_kt2_percent": {"r²SCAN+rVV10": 6.6, "r²SCAN": 5.9, "LDA": 5.5}, "C33_GPa": {"r²SCAN+rVV10": 224, "r²SCAN": 222, "LDA": 241}, "C11_GPa": {"r²SCAN+rVV10": 186, "r²SCAN": 186, "LDA": 194}, "C12_GPa": {"r²SCAN+rVV10": 129, "r²SCAN": 125, "LDA": 134}, "C13_GPa": {"r²SCAN+rVV10": 122, "r²SCAN": 116, "LDA": 128}, "C44_GPa": {"r²SCAN+rVV10": 25, "r²SCAN": 27, "LDA": 27}, "sound_speed_along_c_km_per_s": {"r²SCAN+rVV10": 6.22, "r²SCAN": 6.19, "LDA": 6.3}, "gap_eV": {"r²SCAN+rVV10": 0.72, "r²SCAN": 0.77, "PBEsol": 0.27, "LDA": 0.31, "HSE06": 1.97}, "lattice_constants_A": {"r²SCAN+rVV10": [3.253, 5.427], "r²SCAN": [3.264, 5.442], "PBEsol": [3.254, 5.444], "LDA": [3.212, 5.382]}, "no_value": {"PBEsol": "Its gap is under 0.3 eV, so no response was calculated."}, "what_explains_them_in_r²SCAN+rVV10": {"c_over_a": 1.668, "mean_u": 0.3706, "least_and_most_buckling_of_a_column_A": [0.53, 0.78], "volume_per_cation_site_A3": 24.87, "density_g_per_cm3": 6.219, "by_element": {"Zn": {"coordination": 4.0, "bond_A": 1.961, "bader_charge_e": 1.29, "born_charge_11_33_e": [2.11, 2.21], "shift_against_O_pm_per_MV_per_cm": 0.28, "shift_against_O_pm_per_percent_of_strain": 1.06}, "Cd": {"coordination": 4.0, "bond_A": 2.165, "bader_charge_e": 1.21, "born_charge_11_33_e": [2.2, 2.32], "shift_against_O_pm_per_MV_per_cm": 0.36, "shift_against_O_pm_per_percent_of_strain": 2.06}, "O": {"coordination": 3.8, "bond_A": 1.992, "bader_charge_e": -1.27, "born_charge_11_33_e": [-2.13, -2.24]}}, "mean_stress_in_the_plane_GPa": -3.6, "effective_polar_frequency_11_33_per_cm": [392, 389], "ions'_part_of_the_permittivity_33": {"linear": 4.98, "between fields of ±1 MV/cm": 4.97}, "with_the_ions_clamped": {"e33_C_per_m2": -0.71, "C33_GPa": 313}, "ions'_part_of_e33_C_per_m2": {"linear": 1.9, "between strains of ±0.5%": 1.91}}}}, "changes": {"from": "ZnO with Cd on 25% of the cation sites, as a (0001) film at 0% biaxial strain", "the wurtzite phase's static permittivity along c": {"r²SCAN+rVV10": -0.39, "r²SCAN": -0.41, "LDA": -0.27, "methods_agree_on_the_sign": "yes"}, "the wurtzite phase's e33, in C/m²": {"r²SCAN+rVV10": -0.27, "r²SCAN": -0.26, "LDA": -0.24, "methods_agree_on_the_sign": "yes"}, "the wurtzite phase's d33 with its plane clamped, in pm/V": {"r²SCAN+rVV10": -2.58, "r²SCAN": -2.49, "LDA": -2.21, "methods_agree_on_the_sign": "yes"}, "the wurtzite phase's thickness coupling kt², in %": {"r²SCAN+rVV10": -4.3, "r²SCAN": -4.1, "LDA": -3.5, "methods_agree_on_the_sign": "yes"}, "the wurtzite phase's C33, in GPa": {"r²SCAN+rVV10": 40, "r²SCAN": 38, "LDA": 41, "methods_agree_on_the_sign": "yes"}}, "r²SCAN+rVV10_structure_of_the_wurtzite_phase": {"cell_A": [[9.759, 0.0, 0.0], [0.0, 11.269, 0.0], [0.0, 0.0, 10.855]], "fractional_positions": {"Zn": "0.9980 0.0054 0.9967; 0.1576 0.2524 0.0038; 0.9974 0.1638 0.2484; 0.1607 0.4140 0.2445; 0.9922 0.0038 0.4999; 0.1528 0.2539 0.4971; 0.9946 0.1671 0.7507; 0.1546 0.4133 0.7558; 0.9968 0.4974 0.9952; 0.9992 0.6684 0.2538; 0.1581 0.9234 0.2552; 0.9958 0.5013 0.5050; 0.1559 0.7531 0.4980; 0.9920 0.6642 0.7429; 0.1562 0.9181 0.7436; 0.3255 0.1754 0.2569; 0.5041 0.4129 0.2516; 0.5079 0.2494 0.4892; 0.3286 0.4935 0.0048; 0.5054 0.7451 0.9924; 0.5036 0.9229 0.2559; 0.5073 0.7514 0.5059; 0.5079 0.9153 0.7432; 0.8358 0.2502 0.9942; 0.6742 0.1625 0.2594; 0.6756 0.9974 0.4994; 0.8351 0.2485 0.5047; 0.6743 0.1611 0.7394; 0.8375 0.4149 0.7506; 0.6718 0.5043 0.9948; 0.8369 0.7490 0.9944; 0.8423 0.9175 0.2511; 0.6731 0.5016 0.5069; 0.8355 0.7515 0.5012; 0.6768 0.6703 0.7508; 0.8388 0.9162 0.7450", "Cd": "0.1529 0.7500 0.0016; 0.3333 0.9946 0.0126; 0.5100 0.2512 0.0138; 0.3336 0.0017 0.4922; 0.3273 0.1656 0.7475; 0.5065 0.4119 0.7496; 0.3380 0.6664 0.2499; 0.3283 0.4944 0.4940; 0.3287 0.6725 0.7513; 0.6737 0.9949 0.0026; 0.8383 0.4134 0.2523; 0.6701 0.6729 0.2501", "O": "0.0001 0.0031 0.1792; 0.1599 0.2485 0.1860; 0.9942 0.1655 0.4304; 0.1431 0.4130 0.4239; 0.9964 0.0067 0.6806; 0.1466 0.2560 0.6776; 0.9996 0.1688 0.9323; 0.1630 0.4155 0.9379; 0.0120 0.5110 0.1755; 0.1555 0.7610 0.1996; 0.9952 0.6631 0.4352; 0.1464 0.9149 0.4343; 0.9983 0.4998 0.6855; 0.1456 0.7562 0.6792; 0.9838 0.6539 0.9221; 0.1536 0.9254 0.9226; 0.3312 0.0054 0.2147; 0.5037 0.2428 0.2125; 0.3275 0.1884 0.4382; 0.5194 0.4154 0.4328; 0.3329 0.9810 0.6912; 0.5139 0.2370 0.6688; 0.3221 0.1758 0.9460; 0.5011 0.4302 0.9462; 0.3337 0.4823 0.1881; 0.5012 0.7714 0.1706; 0.3329 0.6839 0.4514; 0.5185 0.9106 0.4348; 0.3160 0.4897 0.6918; 0.5167 0.7511 0.6849; 0.3397 0.6583 0.9525; 0.5006 0.9044 0.9221; 0.6727 0.9990 0.2014; 0.8317 0.2350 0.1754; 0.6744 0.1627 0.4398; 0.8335 0.4137 0.4507; 0.6732 0.9962 0.6818; 0.8346 0.2521 0.6854; 0.6799 0.1698 0.9188; 0.8324 0.4145 0.9344; 0.6568 0.4952 0.1746; 0.8502 0.7591 0.1751; 0.6702 0.6655 0.4486; 0.8364 0.9133 0.4328; 0.6846 0.5085 0.6865; 0.8349 0.7541 0.6813; 0.6724 0.6679 0.9335; 0.8513 0.9085 0.9248"}}, "notes_on_the_results": {"doubts": ["In LDA the wurtzite phase's gap is under 0.6 eV, where a functional's error in the gap can weigh heavily on the responses."]}, "run_times": ["one phase's search with PET-MAD, and its r²SCAN+rVV10 relaxations in our DFT code, 2 runs (96 atoms): 112 to 155 s each on 4 vCPUs (AMD EPYC).", "one phase's r²SCAN+rVV10 relaxations in our DFT code as a clamped film, with starts and steps from PET-MAD (96 atoms): 105 s on 8 vCPUs (AMD EPYC).", "r²SCAN+rVV10 relaxations and responses to fields and strains, for 1 phase, in our DFT code (96 atoms): 118 s on one H100.", "the phases relaxed again in r²SCAN, in our DFT code, with steps from PET-MAD (96 atoms): 71 s on 8 vCPUs (AMD EPYC).", "r²SCAN relaxations and responses to fields and strains, for 1 phase, in our DFT code (96 atoms): 78 s on one H100.", "the phases relaxed again in PBEsol, in our DFT code, with steps from PET-MAD (96 atoms): 67 s on 8 vCPUs (AMD EPYC).", "PBEsol relaxations and responses to fields and strains, for 1 phase, in our DFT code (96 atoms): 9 s on one H100.", "the phases relaxed again in LDA, in our DFT code, with steps from PET-MAD (96 atoms): 128 s on 8 vCPUs (AMD EPYC).", "LDA relaxations and responses to fields and strains, for 1 phase, in our DFT code (96 atoms): 69 s on one H100.", "HSE06 single points in our DFT code, with a search for lower electronic states (96 atoms): 30 s on one H100."]}